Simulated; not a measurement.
{"formula": "KI", "space_group": "Fm-3m", "property": "relaxed structure and ground state", "method": {"name": "r²SCANh", "program": "dft", "in_general": "The crystal is relaxed with density functional theory in a plane-wave PAW code, using r²SCANh, a hybrid of r²SCAN with a tenth of exact exchange, with spin. DFT starts from a learned potential's guess (PET-MAD or PET-OMat) where that lies near the starting structure, and from the starting structure too where the guess goes far. A few collinear magnetic orders are tried wherever a moment survives, and the relaxation keeps the starting symmetry unless such an order lowers it. All this is at 0 K, for perfectly ordered crystals, without zero-point energy, spin–orbit coupling, a Hubbard U or long-range dispersion forces. Here r²SCAN relaxes each crystal first and searches its magnetic orders. r²SCANh then relaxes it again on a coarser k-mesh, and its energy is corrected to the usual mesh by the change that r²SCAN shows between the two. That leaves an error of about 2 meV per atom in an insulator, and up to 20 in a metal. Where both functionals give a crystal no moments and a gap of over 0.15 eV, and r²SCAN shows that the coarser mesh displaces its structure, that is corrected in the same way.", "caveats": ["Spin–orbit coupling, which is left out, may narrow this gap. In our tests on 207 iodides, pooled over methods from PBE and r²SCAN to hybrids and G₀W₀, it took 0.2 eV off the gap in the median, and up to 0.5."]}, "values": {"volume_Å3_per_atom": 44.6, "density_g_per_cm3": 3.09, "formation_energy_eV_per_atom": -1.738, "band_gap_eV": 5.13, "least_direct_gap_eV": 5.13, "magnetic_order": "none"}, "structure": {"cell": {"a": 7.093}, "sites": [["K", "4a", 0, 0, 0], ["I", "4b", 0.5, 0.5, 0.5]], "relaxed_in": "r²SCANh", "starting_structure": "a measured one from the Crystallography Open Database", "before_relaxation": {"space_group": "Fm-3m", "cell": {"a": 7.049}, "sites": [["K", "4a", 0, 0, 0], ["I", "4b", 0.5, 0.5, 0.5]]}}, "measured": ["Measured at an unlisted temperature: a = 7.066 Å (Wyckoff, Crystal Structures, volume 1, 1963; COD 9008654). The relaxed volume is 1.1% larger.", "The calculation began from the structure of COD 9009735 (the Crystallography Open Database).", "That cell is probably in kX units, and so 0.2% too short, which makes its volume 0.6% too small."], "notes_on_the_results": {"notes": ["Relaxed KI: space group Fm-3m, 2 atoms in the primitive cell, 44.60 Å³ per atom, 3.09 g/cm³", "Neighbours: K has 6 I at 3.55 Å [KI₆ octahedron]. I has 6 K at 3.55 Å.", "Formation energy: −1.738 eV per atom, from bcc K (space group Im-3m) and solid I₂ (space group Cmce).", "Magnetism: no moments.", "r²SCAN had relaxed the crystal to 44.60 Å³ per atom.", "Band gap (r²SCANh): 5.13 eV, direct, at Γ. Spin–orbit coupling, which is left out, may narrow this gap. In our tests on 207 iodides, pooled over methods from PBE and r²SCAN to hybrids and G₀W₀, it took 0.2 eV off the gap in the median, and up to 0.5. On this structure r²SCAN's gap is 4.58 eV, and direct."]}, "run_times": {"this_calculation": ["r²SCAN single point, 3 runs (2 atoms): from 1 s (432 k-points) to 5 s (5×5×5 k-mesh, spin-polarised) on 4 vCPUs (Intel Xeon), summing to 7 s.", "r²SCAN relaxation, 2 runs (2 atoms): 2 s (5×5×5 k-mesh, 4 steps) and 2 s (432 k-points, 2 steps) on 4 vCPUs (Intel Xeon).", "r²SCANh relaxation (2 atoms, 3×3×3 k-mesh, 2 steps): 4 s on 16 vCPUs (Intel Xeon).", "r²SCAN single point with band energies, 2 runs (2 atoms, 5×5×5 k-mesh): 1 s (bands at 29 k-points) and 1 s (bands at 2 k-points) on 4 vCPUs (Intel Xeon).", "r²SCANh single point (2 atoms, 4×4×4 k-mesh): 3 s on 16 vCPUs (Intel Xeon).", "Together these used 2.7 vCPU-minutes."]}}